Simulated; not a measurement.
{"material": "amorphous La₀.₆Zr₀.₄O₁.₇ on GaN", "family": "amorphous insulators on GaN and silicon carbide", "design": {"channel": "GaN", "host": "La", "guest": "Zr", "share": 0.4, "nitrogen": 0}, "what": "one cell of amorphous La₀.₆Zr₀.₄O₁.₇", "formula": "La22Zr15O63", "method": "Quenched from the melt with the learned potential PET-MAD, which also gave the vibrations, and relaxed with its cell in r²SCAN (our DFT code). The gap with vibrations is from one snapshot, so its difference from the gap at rest is noisy. A gap is at Γ. It passes over one filled level for every 20 anions, and up to as many empty ones that are spread over fewer than ten atoms. The optical permittivity is from r²SCAN in VASP.", "check_against_measurements": {"summary": "Barriers for holes were compared with 18 photoemission values from three groups, mostly of simple oxides on GaN. A change of insulator within one group's values was 0.63 eV off, against 1.03 eV for predicting no change, but among the metal oxides alone it was hardly better than predicting no change. Barriers for electrons failed the same check (1.6 eV off, no better than no change), and oxynitrides, the interface's own dipole and the other properties are unchecked.", "properties": {"barrier for holes": {"bar": "missed, with an error in a change of 0.63 eV, where 0.5 was allowed and predicting no change gives 1.03", "least_change_taken_as_resolved": "0.65 eV"}}, "failed": {"barrier for electrons": "an error in a change of 1.63 eV, against a bar of 0.50 and 1.60 for predicting no change"}}, "known_limit": "Against 12 measured cases on GaN and SiC, ten of this method's conduction edges were within about 0.8 eV, as often high as low. MgO's was about 3 eV too low, and that of an oxide of Al and Ti 1.5 eV too high. So a change in the barrier for electrons between insulators was no better than predicting none.", "caveats": ["By our own rule, a cell is partly crystallised if its cations' strongest Bragg peak is over half a perfect crystal's. Glassy ones have 0.15 to 0.4 of it, and some lie between.", "The hybrid's gaps of these glasses can miss those of real films by about 2 eV either way. Silica's is 9.9 eV against a measured 8.9 (Afanas'ev and Stesmans, 2000), and MgO's barriers on GaN are 2.3 eV for holes and 0.1 for electrons, against a measured 1.2 and 2.8 (Supardan and colleagues, 2019)."], "quench_ps": 13.8, "partly_crystallised": false, "density_g_cm3": 5.783, "optical_permittivity_zz": 4.33, "gap_ev": {"r2scan": 4.089, "hse06": 5.101, "dielectric_dependent_pbe0": 5.681, "dielectric_dependent_pbe0_with_vibrations": 5.425}, "cations": {"La": {"anions_around": 6.818, "median_bond_angstrom": 2.498}, "Zr": {"anions_around": 6.067, "median_bond_angstrom": 2.113}}, "largest_force_left_ev_angstrom": 0.058, "structure_from_learned_potential": {"lattice_angstrom": [[11.581, 0.0, 0.0], [0.0, 11.581, 0.0], [0.0, 0.0, 11.581]], "sites_fractional": [["O", 0.6002, 0.3579, 0.1556], ["La", 0.1985, 0.7325, 0.8597], ["La", 0.3481, 0.7791, 0.1985], ["O", 0.1713, 0.11, 0.72], ["La", 0.074, 0.9724, 0.0556], ["O", 0.1611, 0.3732, 0.6608], ["O", 0.7109, 0.8759, 0.9842], ["La", 0.3762, 0.0242, 0.399], ["O", 0.0059, 0.0766, 0.8742], ["Zr", 0.3306, 0.711, 0.4955], ["La", 0.3548, 0.448, 0.1857], ["O", 0.996, 0.1053, 0.2515], ["O", 0.464, 0.6593, 0.4017], ["O", 0.1282, 0.3725, 0.2244], ["O", 0.479, 0.8538, 0.818], ["La", 0.0734, 0.6541, 0.1205], ["O", 0.4432, 0.62, 0.1174], ["O", 0.7247, 0.1644, 0.2049], ["La", 0.3401, 0.9901, 0.7235], ["O", 0.978, 0.5196, 0.5665], ["O", 0.6526, 0.7866, 0.5574], ["La", 0.634, 0.0195, 0.8642], ["O", 0.0299, 0.8397, 0.8958], ["O", 0.5126, 0.1113, 0.2846], ["O", 0.7481, 0.8901, 0.3589], ["O", 0.1997, 0.7917, 0.06], ["O", 0.8053, 0.1449, 0.4356], ["O", 0.1884, 0.1295, 0.4022], ["O", 0.5914, 0.2734, 0.4948], ["Zr", 0.7011, 0.2561, 0.0442], ["Zr", 0.8797, 0.2141, 0.8185], ["Zr", 0.5488, 0.1848, 0.6393], ["O", 0.0636, 0.5537, 0.9417], ["O", 0.9808, 0.3116, 0.414], ["O", 0.5771, 0.1236, 0.0296], ["O", 0.6796, 0.7404, 0.2088], ["Zr", 0.0246, 0.48, 0.7465], ["O", 0.7832, 0.129, 0.9372], ["La", 0.8, 0.3263, 0.5474], ["O", 0.7374, 0.3644, 0.3513], ["O", 0.8757, 0.867, 0.7104], ["O", 0.4012, 0.1089, 0.5708], ["O", 0.7453, 0.5983, 0.0058], ["Zr", 0.589, 0.2671, 0.3088], ["La", 0.0758, 0.497, 0.3933], ["O", 0.9292, 0.5909, 0.2493], ["Zr", 0.027, 0.9602, 0.7345], ["La", 0.532, 0.4773, 0.5093], ["La", 0.087, 0.1977, 0.561], ["O", 0.2275, 0.0123, 0.2014], ["Zr", 0.8718, 0.2222, 0.2948], ["Zr", 0.1645, 0.179, 0.883], ["O", 0.9115, 0.1281, 0.6698], ["La", 0.7946, 0.9806, 0.5472], ["O", 0.1759, 0.8661, 0.7169], ["O", 0.4675, 0.1545, 0.7997], ["Zr", 0.1652, 0.1972, 0.2365], ["Zr", 0.4367, 0.3304, 0.8509], ["O", 0.5835, 0.36, 0.9283], ["O", 0.2596, 0.5495, 0.503], ["O", 0.6533, 0.6857, 0.7943], ["O", 0.8224, 0.3462, 0.9398], ["Zr", 0.6113, 0.7647, 0.3828], ["La", 0.8478, 0.7525, 0.8943], ["O", 0.1634, 0.5967, 0.722], ["O", 0.3092, 0.2619, 0.9451], ["La", 0.5745, 0.7232, 0.0017], ["O", 0.9454, 0.7747, 0.437], ["La", 0.721, 0.4754, 0.8205], ["La", 0.6415, 0.9727, 0.1833], ["O", 0.2507, 0.8259, 0.3922], ["La", 0.3811, 0.0908, 0.0695], ["La", 0.7329, 0.5134, 0.2024], ["La", 0.8359, 0.6626, 0.5841], ["O", 0.6986, 0.244, 0.7236], ["O", 0.4992, 0.88, 0.3208], ["O", 0.6238, 0.026, 0.6513], ["O", 0.3478, 0.4822, 0.8416], ["La", 0.0768, 0.9353, 0.3697], ["O", 0.6999, 0.5001, 0.6099], ["O", 0.7386, 0.6345, 0.3933], ["Zr", 0.5362, 0.7572, 0.6868], ["O", 0.0314, 0.9891, 0.5503], ["O", 0.8529, 0.3399, 0.1573], ["O", 0.3256, 0.2404, 0.1963], ["O", 0.2159, 0.6004, 0.2424], ["La", 0.0087, 0.3764, 0.0443], ["O", 0.8894, 0.3695, 0.7206], ["O", 0.2422, 0.0242, 0.9306], ["O", 0.428, 0.6229, 0.6425], ["O", 0.8926, 0.5972, 0.7722], ["Zr", 0.8545, 0.7532, 0.2945], ["O", 0.4416, 0.3608, 0.6701], ["O", 0.4691, 0.3982, 0.3379], ["Zr", 0.2908, 0.4859, 0.6761], ["O", 0.4742, 0.8955, 0.0841], ["O", 0.4055, 0.8447, 0.5817], ["O", 0.9753, 0.8316, 0.1911], ["O", 0.1084, 0.1877, 0.0594], ["O", 0.044, 0.3103, 0.8563]]}, "structure_after_r2scan": {"lattice_angstrom": [[11.572, 0.228, -0.42], [0.228, 11.29, 0.151], [-0.42, 0.151, 11.96]], "sites_fractional": [["O", 0.5937, 0.3456, 0.1575], ["La", 0.1719, 0.7282, 0.8791], ["La", 0.3739, 0.7736, 0.19], ["O", 0.1629, 0.1279, 0.7336], ["La", 0.0745, 0.9814, 0.0529], ["O", 0.1716, 0.3816, 0.6479], ["O", 0.7133, 0.8591, 0.9747], ["La", 0.3826, 0.0249, 0.397], ["O", 0.0031, 0.0978, 0.8694], ["Zr", 0.3329, 0.7169, 0.4789], ["La", 0.3936, 0.439, 0.1667], ["O", 0.9978, 0.1083, 0.2477], ["O", 0.4724, 0.6615, 0.4026], ["O", 0.0868, 0.3722, 0.2339], ["O", 0.4736, 0.8493, 0.812], ["La", 0.0973, 0.6635, 0.1653], ["O", 0.4977, 0.6129, 0.1242], ["O", 0.7327, 0.1558, 0.2046], ["La", 0.3252, 0.9895, 0.7285], ["O", 0.9539, 0.4914, 0.5653], ["O", 0.6488, 0.7884, 0.5525], ["La", 0.6174, 0.0187, 0.8733], ["O", 0.0128, 0.8609, 0.8888], ["O", 0.5185, 0.1086, 0.2845], ["O", 0.7686, 0.8761, 0.3822], ["O", 0.2011, 0.7949, 0.0647], ["O", 0.7903, 0.1452, 0.4187], ["O", 0.1972, 0.1216, 0.3853], ["O", 0.5942, 0.2525, 0.502], ["Zr", 0.7022, 0.2529, 0.0475], ["Zr", 0.8505, 0.1938, 0.8204], ["Zr", 0.5244, 0.185, 0.6408], ["O", 0.0366, 0.6124, 0.9902], ["O", 0.983, 0.2953, 0.432], ["O", 0.5735, 0.124, 0.0317], ["O", 0.6951, 0.7487, 0.2145], ["Zr", 0.0263, 0.4617, 0.7306], ["O", 0.7773, 0.1137, 0.9517], ["La", 0.8116, 0.3157, 0.5481], ["O", 0.749, 0.3664, 0.3499], ["O", 0.8875, 0.8579, 0.6756], ["O", 0.3671, 0.1256, 0.5701], ["O", 0.7456, 0.5851, 0.9976], ["Zr", 0.6098, 0.2533, 0.3176], ["La", 0.0502, 0.4979, 0.4075], ["O", 0.9199, 0.5842, 0.2369], ["Zr", 0.0171, 0.9697, 0.7287], ["La", 0.5303, 0.4715, 0.5086], ["La", 0.1432, 0.1977, 0.5519], ["O", 0.2314, 0.0208, 0.1891], ["Zr", 0.8773, 0.2299, 0.2953], ["Zr", 0.1591, 0.1993, 0.8901], ["O", 0.8804, 0.1029, 0.6739], ["La", 0.7626, 0.9904, 0.5518], ["O", 0.1707, 0.87, 0.7364], ["O", 0.4525, 0.1545, 0.7977], ["Zr", 0.1595, 0.2046, 0.2259], ["Zr", 0.4359, 0.3318, 0.8514], ["O", 0.5859, 0.3621, 0.9278], ["O", 0.2418, 0.5712, 0.5048], ["O", 0.6554, 0.6857, 0.7799], ["O", 0.8226, 0.3324, 0.9349], ["Zr", 0.6237, 0.7586, 0.384], ["La", 0.8574, 0.7327, 0.9037], ["O", 0.1509, 0.5928, 0.7332], ["O", 0.3175, 0.2725, 0.9502], ["La", 0.573, 0.7197, 0.9782], ["O", 0.9778, 0.7122, 0.4322], ["La", 0.7178, 0.4706, 0.8102], ["La", 0.6478, 0.9663, 0.1805], ["O", 0.2525, 0.8315, 0.3658], ["La", 0.379, 0.0972, 0.0774], ["La", 0.7126, 0.5187, 0.1986], ["La", 0.8384, 0.6663, 0.5858], ["O", 0.6815, 0.222, 0.7379], ["O", 0.5089, 0.8797, 0.3114], ["O", 0.5872, 0.0092, 0.6566], ["O", 0.3603, 0.4978, 0.8354], ["La", 0.0723, 0.9454, 0.374], ["O", 0.7003, 0.4878, 0.6089], ["O", 0.7438, 0.6233, 0.3963], ["Zr", 0.5336, 0.7723, 0.6764], ["O", 0.0555, 0.0061, 0.5528], ["O", 0.8375, 0.3395, 0.1511], ["O", 0.3172, 0.2507, 0.1985], ["O", 0.2742, 0.5921, 0.225], ["La", 0.9844, 0.4057, 0.0441], ["O", 0.8944, 0.3421, 0.7301], ["O", 0.2393, 0.0379, 0.9413], ["O", 0.4295, 0.6312, 0.6324], ["O", 0.8982, 0.5831, 0.7715], ["Zr", 0.8647, 0.7434, 0.2986], ["O", 0.44, 0.3644, 0.67], ["O", 0.4912, 0.3929, 0.3373], ["Zr", 0.2898, 0.5081, 0.6748], ["O", 0.4839, 0.8916, 0.0717], ["O", 0.3907, 0.8581, 0.5681], ["O", 0.9763, 0.8385, 0.2098], ["O", 0.0999, 0.2045, 0.0552], ["O", 0.0795, 0.3666, 0.8742]]}, "run_times": ["r²SCAN and HSE06 on the channel's crystal in our DFT code (4 atoms): 11 s on 16 vCPUs (Intel Xeon).", "melt, quench and vibrations of the glass with PET-MAD, 6 runs (100 atoms): 2,197 to 2,716 s each on 4 vCPUs (AMD EPYC).", "r²SCAN relaxation of the glass in our DFT code, 6 runs (100 atoms): 167 to 1,066 s each on 16 vCPUs (AMD EPYC, Intel Xeon).", "levels of the glass in our DFT code, once with HSE06 and twice with dielectric-dependent PBE0, 6 runs (100 atoms): 274 to 711 s each on 16 vCPUs (AMD EPYC, Intel Xeon).", "melt and quench of the insulator on the channel with PET-MAD, 10 runs (277 atoms): 741 to 1,752 s each on 16 vCPUs (AMD EPYC, Intel Xeon).", "r²SCAN relaxation of the stack in our DFT code, 10 runs (367 atoms): 676 to 1,892 s each on 16 vCPUs (Intel Xeon)."]}